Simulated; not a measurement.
{"formula": "AlGeS", "space_group": "R-3m", "property": "lattice thermal conductivity", "of": {"temperature_K": 300}, "method": {"name": "the phonons' Boltzmann equation with three-phonon, four-phonon and isotope scattering, and wave-like tunnelling between branches, on forces from r²SCAN+rVV10", "program": "The DFT code, phono3py 4.13 and FourPhonon 1.3, with our own scripts for the force constants", "known_error": "In our test of r²SCAN+rVV10 near 300 K on 14 crystals of layers or chains, and none of molecules, it was typically a factor of 1.4 from the measured value, and mostly too high."}, "notes": ["The conductivity is a mean over directions, for the perfect lattice as it is at 0 K, whether or not that survives to this temperature.", "The force constants were fitted to the forces in 124 randomly displaced supercells, with Born charges found by perturbation theory with r²SCAN.", "Across weak bonds the value is the least sure: in three layered crystals, other random supercells moved it by 11 to 24%, and the ratio of the best direction to the worst by up to 37%.", "The strongest bonds set the cubic forces' share, which says little of a loosely held atom.", "The carriers' medians are weighted by the heat that each mode carries, and that of the free path needn't be the product of the other two. These medians follow whichever modes still carry the heat, so more scattering can raise them.", "The carriers' speed along a direction is only its part that way, and the figures that name no direction are of the mean.", "Branches are counted from the lowest at each wavevector.", "The phonons' mesh has 2,025 wavevectors, and a listed mode's share of the heat is that of all its equivalent wavevectors together. The modes nearest Γ also stand for the longer waves that the mesh misses, so their shares, and those of the lowest frequencies, depend on the mesh.", "The grains' walls are taken to scatter every phonon. The values by axis within one grain include tunnelling.", "The crystal is taken as perfectly ordered, and any mixing of its elements on one kind of site, as in a solid solution, would usually lower the conductivity, and greatly if their masses differ widely.", "Wavevectors q are in the reciprocal axes of the conventional cell."], "caution": "Some of these results are doubtful; see the notes after them.", "structure": {"cell": {"a": 3.754, "c": 32.632}, "sites": [["Al", "6c", 0, 0, 0.2442], ["Ge", "6c", 0, 0, 0.3188], ["S", "6c", 0, 0, 0.1177]], "relaxed_in": "r²SCAN+rVV10", "starting_structure": "a calculated one from the Alexandria database"}, "values": {"conductivity_W_per_m_K": 24, "conductivity_by_axis_W_per_m_K": {"a": 34, "b": 34, "c": 3.4}, "isotopically_pure_conductivity_W_per_m_K": 25, "conductivity_in_100_nm_grains_W_per_m_K": 11, "conductivity_by_axis_within_one_100_nm_grain_W_per_m_K": {"a": 16, "b": 16, "c": 1.1}, "frequency_below_which_heat_is_carried_in_100_nm_grains_cm-1": {"50%": 108, "90%": 202}, "percent_of_heat_by_the_lowest_three_branches_in_100_nm_grains": 41, "lattice_thermal_diffusivity_mm2_per_s": 14, "isochoric_heat_capacity_MJ_per_m3_K": 1.64, "heat_carriers": {"median_free_path_nm": 86, "median_speed_km_per_s": 2.9, "median_lifetime_ps": 32, "percent_of_heat_capacity_that_carries_half_the_heat": 2.5}, "heat_carriers_along_the_best_direction": {"median_speed_km_per_s": 2.5, "median_lifetime_ps": 25, "percent_of_heat_capacity_that_carries_half_the_heat": 1.7}, "heat_carriers_along_the_worst_direction": {"median_speed_km_per_s": 1.7, "median_lifetime_ps": 160, "percent_of_heat_capacity_that_carries_half_the_heat": 0.08}, "frequency_below_which_heat_is_carried_cm-1": {"50%": 67, "90%": 169}, "percent_of_heat_by_frequency_cm-1": {"0 to 25": 11, "25 to 50": 31, "50 to 75": 14, "75 to 100": 10, "100 to 125": 10, "125 to 150": 10, "150 to 175": 5, "175 to 200": 4, "200 to 225": 2, "over 225": 3}, "percent_of_heat_by_branch": {"1": 20, "2": 22, "3": 20, "4": 8, "5": 7, "6": 9, "7 to 18": 14}, "modes_that_carry_the_most_heat": [{"branch": 3, "at": "q = (1/15, 0, 0)", "equivalent_wavevectors": 6, "frequency_cm-1": 40, "speed_km_per_s": 5.5, "lifetime_ps": 130, "percent_of_heat": 3.6}, {"branch": 3, "at": "q = (1/15, 0, 1/3)", "equivalent_wavevectors": 6, "frequency_cm-1": 41, "speed_km_per_s": 5.4, "lifetime_ps": 130, "percent_of_heat": 2.9}, {"branch": 2, "at": "q = (1/15, 0, 0)", "equivalent_wavevectors": 6, "frequency_cm-1": 24, "speed_km_per_s": 3.3, "lifetime_ps": 290, "percent_of_heat": 2.9}, {"branch": 2, "at": "q = (0, 1/15, 1/3)", "equivalent_wavevectors": 6, "frequency_cm-1": 24, "speed_km_per_s": 3.2, "lifetime_ps": 310, "percent_of_heat": 2.3}, {"branch": 3, "at": "q = (0, 1/15, 1/3)", "equivalent_wavevectors": 6, "frequency_cm-1": 41, "speed_km_per_s": 5.4, "lifetime_ps": 100, "percent_of_heat": 2.3}, {"branch": 2, "at": "q = (1/15, 0, 1/3)", "equivalent_wavevectors": 6, "frequency_cm-1": 25, "speed_km_per_s": 3.2, "lifetime_ps": 230, "percent_of_heat": 1.7}, {"branch": 3, "at": "q = (1/15, 0, 2/3)", "equivalent_wavevectors": 6, "frequency_cm-1": 42, "speed_km_per_s": 5.0, "lifetime_ps": 100, "percent_of_heat": 1.4}, {"branch": 2, "at": "q = (0, 1/15, 2/3)", "equivalent_wavevectors": 6, "frequency_cm-1": 27, "speed_km_per_s": 2.9, "lifetime_ps": 240, "percent_of_heat": 1.1}], "heat_capacity_weighted_anharmonic_linewidth_percent_of_frequency": 0.6, "cubic_forces_at_classical_thermal_displacements_percent_of_harmonic": 16, "four_phonon_percent_of_heat_carrying_phonons_scattering": 7, "tunnelling_percent_of_conductivity": 0}, "ground_state": {"method": "r²SCAN+rVV10", "program": "dft", "energy_above_hull_meV_per_atom": 66, "magnetic_order": "none"}, "notes_on_the_results": {"notes": ["The conductivity would be 9% higher without four-phonon scattering, and 8% lower in the relaxation-time approximation.", "Our own correction for the longest sound waves, which phono3py's mesh samples poorly, gives 9% of the conductivity.", "By the fitted force constants, the lowest optical mode at Γ is 76 cm⁻¹, moving the atoms mostly perpendicular to c, with 45% of its kinetic energy on Ge, 30% on S and 25% on Al; and the lowest mode of the waves that double the cell, at q = (0, 0, 3/2), is 21 cm⁻¹, moving the atoms mostly perpendicular to c, with 64% of its kinetic energy on Ge, 19% on S and 17% on Al. Under 40 cm⁻¹ the fit can be off by tens of cm⁻¹, and can hide a weak instability. A mode can be low because its atoms are heavy, so these shares needn't show which atom is held most loosely.", "A separate calculation of its harmonic spectrum, by frozen waves, found no imaginary mode at its own wavevectors.", "The remaining notes are on the crystal's structure and ground state.", "At its size, the gap in r²SCAN+rVV10 is typically 20 to 40% too narrow, by our tests, and can be under half the real one."]}, "run_times": {"this_property": ["Drawing of randomly displaced supercells: 1 s on 4 vCPUs (AMD EPYC).", "r²SCAN+rVV10 single point, 98 runs: from 5 s (24 atoms, 15 k-points) to 17 s (24 atoms, 18 k-points) on 16 vCPUs, summing to 12 min.", "r²SCAN+rVV10 single point, 30 runs (18 atoms): from 8 s to 12 s (both of those: 18 k-points) on 4 vCPUs (AMD EPYC), summing to 5.1 min.", "r²SCAN DFPT permittivity and Born charges with their ground state (6 atoms, 169 k-points, 675-point k-mesh for the density and further k-points of its own for the field's response): 36 s on 16 vCPUs (AMD EPYC).", "phono3py and FourPhonon, phonon Boltzmann transport with three-phonon scattering and randomly sampled four-phonon processes, after a fit of force constants to given forces (6 atoms, 2,025 three-phonon q-points): 3.7 min on 16 vCPUs (AMD EPYC).", "Together these used 4.7 vCPU-hours."]}}